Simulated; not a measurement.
{"formula": "KNa2GdBr6", "space_group": "R3", "property": "electric field gradients and quadrupole couplings", "method": {"name": "r²SCAN+rVV10", "program": "dft", "known_error": "In our tests on 74 crystals, none a known magnet or with a U, 83 quadrupole couplings lay typically 10% from the measured ones, but small ones can be far off, and in four salts with nearly degenerate d orbitals Fe's Mössbauer splittings were mostly 1.6 to 3 times too large."}, "notes": ["The gradients are for atoms at rest. Vzz is the tensor's principal value of largest size. A coupling is the size of eQVzz/h, for the isotope's tabulated quadrupole moment Q (Stone, IAEA, INDC(NDS)-0833, 2021). A site's number counts its element's sites in the structure's order.", "Spin–orbit coupling is left out, which can move the gradients at and beside Gd. In our tests it moved some heavy elements' by next to nothing, and Bi's in Bi₂Se₃ by over half.", "The gradient at Gd is less sure than the known error says: in our tests on three metals, Gd's was 0.4 to 1.6 times the measured one.", "The gradients are those of the magnetic state, whose order, uneven filling of the orbitals or slight distortion can give a site a gradient or an asymmetry that the structure's symmetry forbids. Where it makes a site's atoms differ, the largest is given. An NQR line leaves out the hyperfine field of that order, which would split it.", "The remaining notes are on the crystal's structure and ground state.", "The gap of a halide in r²SCAN+rVV10 is typically 25 to 35% too narrow, by our tests.", "r²SCAN+rVV10 can choose the wrong magnetic order, or give one to a crystal that really has none."], "caution": "The crystal's structure or ground state is in some doubt; see the notes after the results.", "values": {"sites": {"K": {"Vzz_1e21_V_per_m2": 0.94, "asymmetry": 0.0, "isotope": "39K", "quadrupole_coupling_size_MHz": 1.37, "highest_NQR_line_MHz": 0.687}, "Na1": {"Vzz_1e21_V_per_m2": 0.056, "asymmetry": 0.0, "isotope": "23Na", "quadrupole_coupling_size_MHz": 0.14, "highest_NQR_line_MHz": 0.07}, "Na2": {"Vzz_1e21_V_per_m2": 0.127, "asymmetry": 0.0, "isotope": "23Na", "quadrupole_coupling_size_MHz": 0.319, "highest_NQR_line_MHz": 0.16}, "Gd": {"Vzz_1e21_V_per_m2": -0.55, "asymmetry": 0.0, "isotope": "155Gd", "quadrupole_coupling_size_MHz": 16.9, "highest_NQR_line_MHz": 8.43}, "Br1": {"Vzz_1e21_V_per_m2": 8.35, "asymmetry": 0.11, "Vzz_axis": "towards a neighbouring Gd", "isotope": "79Br", "quadrupole_coupling_size_MHz": 62.3, "highest_NQR_line_MHz": 31.2}, "Br2": {"Vzz_1e21_V_per_m2": 7.11, "asymmetry": 0.51, "Vzz_axis": "towards a neighbouring Gd", "isotope": "79Br", "quadrupole_coupling_size_MHz": 53.1, "highest_NQR_line_MHz": 27.7}}}, "structure": {"cell": {"a": 7.505, "c": 19.925}, "sites": [["K", "3a", 0, 0, 0], ["Na", "3a", 0, 0, 0.279], ["Na", "3a", 0, 0, 0.48], ["Gd", "3a", 0, 0, 0.791], ["Br", "9b", 0.0065, 0.4078, 0.0453], ["Br", "9b", 0.0132, 0.702, 0.8756]], "relaxed_in": "r²SCAN+rVV10", "starting_structure": "a calculated one, made by putting other elements into a structure from the Materials Project or the Crystallography Open Database and relaxing it with the learned potential PET-OMat"}, "ground_state": {"method": "r²SCAN+rVV10", "program": "dft", "energy_above_hull_meV_per_atom": 33, "magnetic_order": "ferromagnetic", "kind_of_order_is_decided_in_this_method": false}, "notes_on_the_results": {"notes": ["By Löwdin's projections, Br1's p orbital along the axis of Vzz holds 1.80 electrons, and the two across it 1.89 each on average; Br2's p orbital along the axis of Vzz holds 1.80 electrons, and the two across it 1.89 each on average. These counts move charge from anions to cations, so they compare only between sites with like neighbours, and to about 0.03 electron. In our tests an imbalance of under 0.2 electron followed the gradient poorly.", "The remaining notes are on the crystal's structure and ground state.", "The magnetic order is undecided, since the lowest states are too close to rank with confidence. The spins lie 7.5 Å or more apart and hardly couple, so they would be paramagnetic at all but the lowest temperatures.", "The gap depends on the order: in r²SCAN+rVV10 and on the same k-points, another state, with opposed spins and no net moment, has a gap that is 0.05 eV wider."]}, "run_times": {"this_property": ["r²SCAN+rVV10 single point with electric field gradients (10 atoms, 128 k-points, spin-polarised): 23 s on 16 vCPUs (AMD EPYC).", "r²SCAN+rVV10 single point (10 atoms, 128 k-points, spin-polarised): 26 s on 16 vCPUs (AMD EPYC).", "Together these used 13 vCPU-minutes."]}}